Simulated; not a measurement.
{"formula": "CaLaAu2Sb2", "space_group": "P6_3/mmc", "property": "Mössbauer parameters", "of": {"nucleus": "197Au"}, "method": {"name": "r²SCAN+rVV10", "program": "dft", "known_error": "Those of linear gold(I) were 11 to 38% too small, and those of square-planar gold(III) up to 1.9 mm/s off, most of all where the measured one is near zero."}, "notes": ["Spin–orbit coupling is left out, which can move the gradients at and beside Au and Sb. In our tests it moved some heavy elements' by next to nothing, and Bi's in Bi₂Se₃ by over half.", "The line was fitted to shifts from −1.47 to +2.45 mm/s, so one outside that range may be further off."], "values": {"sites": {"Au": {"isomer_shift_mm_per_s": null, "quadrupole_splitting_mm_per_s": 1.88, "Vzz_1e21_V_per_m2": 17.8, "asymmetry": 0, "Vzz_axis": "along c"}}}, "structure": {"cell": {"a": 4.616, "c": 16.989}, "sites": [["Ca", "2a", 0, 0, 0], ["La", "2b", 0, 0, 0.25], ["Au", "4f", "1/3", "2/3", 0.1486], ["Sb", "4f", "1/3", "2/3", 0.613]], "relaxed_in": "r²SCAN+rVV10", "starting_structure": "a calculated one, made by putting other elements into a structure from the Materials Project or the Crystallography Open Database and relaxing it with the learned potential PET-OMat"}, "ground_state": {"method": "r²SCAN+rVV10", "program": "dft", "energy_above_hull_meV_per_atom": 20, "magnetic_order": "none"}, "notes_on_the_results": {"notes": ["The parameters are for atoms at rest. Velocities are for the γ ray of 77.3 keV. The splitting has the sign of eQVzz, for the ground level's tabulated quadrupole moment Q of +547 mb (Stone, IAEA, INDC(NDS)-0833, 2021).", "At Au the isomer shift comes out as +3.39 mm/s.", "By Löwdin's projections in the DFT code, Au's d orbitals hold 9.63 electrons, and dxy + dx²−y² − (dxz + dyz)/2 − dz² is −0.06, with z along the axis of Vzz. These counts move charge from anions to cations, so they compare only between sites with like neighbours, and to about 0.03 electron. A positive imbalance makes Vzz more positive, but uneven p orbitals, which aren't counted, often outweigh it.", "The isomer shift is against a source in Pt, from the density at the nucleus by a straight line that is fitted to the measured shifts of 12 sites. It misses those by nearly a fifth of their range, so the shift isn't given as a value."]}, "run_times": {"this_property": ["r²SCAN+rVV10 single point with electric field gradients (12 atoms, 784 k-points): 70 s on 4 vCPUs (Intel Xeon).", "r²SCAN+rVV10 single point with electric field gradients on a coarser k-mesh as a check (12 atoms, 363 k-points): 22 s on 4 vCPUs (Intel Xeon).", "r²SCAN+rVV10 single point (12 atoms, 363 k-points): 31 s on 4 vCPUs (AMD EPYC).", "Together these used 8.2 vCPU-minutes."]}}